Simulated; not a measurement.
{"formula": "Rb2PuTa3O12", "space_group": "R-3m", "property": "relaxed structure and formation energy", "method": {"name": "r²SCAN", "program": "dft", "known_error": "On compounds of Pa to Cm in our tests, with or without rVV10, it missed over 50 measured formation enthalpies by 0.07 to 0.08 eV per atom and 147 volumes by 2.2% on average."}, "notes": ["A learned potential took the relaxation's first steps, and DFT finished it. No distortion of lower symmetry was looked for, except any that an order of spins or orbitals brings, so the crystal may be unstable against one.", "The values with spin–orbit coupling rest on a further run, with no atom moved and the spins started along c. All the others leave it out. With Pa to Cm we haven't tested the coupling's effect on the formation energy against measurement, and it can differ much between functionals and between programs.", "The hull is built from a list of measured and predicted phases of these elements, in the same method. Most of those were relaxed by a learned potential and then loosely by DFT, which in a few left the potential's cell as it was.", "In our tests the cohesive energies of 22 transition metals missed by 0.4 eV per atom on average, and a compound carries its elements' errors in proportion.", "In our tests the cohesive energies of Th to Cm missed by up to 1 eV per atom.", "The density takes Pu's mass number as 244.", "A label such as O1 counts that element's sites, in the structure's order.", "The formation energy is relative to bcc Rb, distorted δ-Pu (not its usual form, antiferromagnetic in r²SCAN, unlike the real metal), bcc Ta and O₂ molecules.", "Our list of phases has no other structure of this formula, so none was compared.", "A partly filled 5f shell has several states in r²SCAN, and a calculation can end in one that is up to 0.1 eV per atom above the lowest, with another gap and another ranking of the magnetic orders.", "The moments on plutonium are the spins alone, without the orbital moment, which opposes the spin and is usually as large or larger. The real moments on plutonium, and their order, may be quite different, or they may vanish.", "Plutonium has no stable isotope, so this crystal is radioactive.", "Its gap is called direct or indirect in the zone of the magnetic cell, which is twice as large as the crystal's primitive cell and folds its bands. r²SCAN puts the filled 5f levels of plutonium too high and the empty ones too low, so the real gap may be much wider than r²SCAN's, as it was by 1.5 to 2 eV in our tests of three dioxides.", "With spin–orbit coupling a gap in r²SCAN is usually too narrow, so it needn't be nearer the real one than the gap without.", "r²SCAN can choose the wrong magnetic order, or give one to a crystal that really has none."], "caution": "Some of these results are doubtful; see the notes after them.", "values": {"formation_energy_eV_per_atom": -2.788, "energy_above_hull_meV_per_atom": 34, "cohesive_energy_eV_per_atom": 6.27, "band_gap_eV": 1.43, "gap_is_direct": false, "least_direct_gap_eV": 1.5, "density_g_per_cm3": 6.51, "volume_Å3_per_atom": 16.29, "magnetic_order": "antiferromagnetic", "kind_of_order_is_decided_in_this_method": true, "net_moment_μB_per_formula_unit": 0.0, "formation_energy_with_spin_orbit_eV_per_atom": -2.823, "band_gap_with_spin_orbit_eV": 1.27, "dimensions_of_bonding": 3, "is_polar": false, "nearest_neighbours_Å": {"Ta–O": 1.95, "Pu–O": 1.99, "Rb–O": 3.14}, "neighbours": {"Rb": "15 O at 3.14 to 3.72 Å [3 more O at 4.16 Å]", "Pu": "6 O at 1.99 Å [PuO₆ octahedron]", "Ta": "6 O (4 at 1.95 and 2 at 2.02 Å) [TaO₆ octahedron]", "O1": "2 Ta at 1.95 Å (142° apart) and 2 Rb at 3.14 and 3.56 Å", "O2": "1 Pu at 1.99 Å, 1 Ta at 2.02 Å and 3 Rb (1 at 3.45 and 2 at 3.72 Å)"}, "shortest_distances_of_other_pairs_Å": {"Ta–Ta": 3.69, "Pu–Ta": 3.77}, "lowest_mixture_of_other_formulas": [{"formula": "RbTa5O13", "space_group": "Pbcm", "share_of_atoms": 0.422, "formation_energy_eV_per_atom": -3.065, "structure_is_by_analogy": true}, {"formula": "RbPuO4", "space_group": "P2_1/c", "share_of_atoms": 0.333, "formation_energy_eV_per_atom": -2.411, "structure_is_by_analogy": true}, {"formula": "Rb3Ta5O14", "space_group": "Pnma", "share_of_atoms": 0.244, "formation_energy_eV_per_atom": -2.962, "structure_is_from": "the Materials Project"}], "energy_above_that_mixture_meV_per_atom": 34}, "structure": {"cell": {"a": 7.382, "c": 18.64}, "sites": [["Rb", "6c", 0, 0, 0.3916], ["Pu", "3a", 0, 0, 0], ["Ta", "9d", 0.5, 0, 0.5], ["O", "18h", 0.1255, 0.8745, 0.1855], ["O", "18h", 0.1277, 0.8723, 0.9386]], "relaxed_in": "r²SCAN", "before_relaxation": {"source": "a calculated one from the Alexandria database", "space_group": "R-3m", "cell": {"a": 7.458, "c": 18.839}, "sites": [["Rb", "6c", 0, 0, 0.3903], ["Pu", "3a", 0, 0, 0], ["Ta", "9d", 0.5, 0, 0.5], ["O", "18h", 0.1252, 0.8748, 0.1854], ["O", "18h", 0.1273, 0.8727, 0.9383]]}}, "notes_on_the_results": {"notes": ["Through its 6 O, Pu shares corners with 6 Ta. Through its 6 O, Ta shares corners with 2 Pu and 4 Ta (Ta–O–Ta 142°). That count leaves out Rb.", "The spins lie 7.4 Å or more apart and hardly couple, so they would be paramagnetic at all but the lowest temperatures.", "Its band edges weren't searched for again with spin–orbit coupling, so its gap with that may be too wide."]}, "run_times": {"relaxation_and_ground_state": ["The learned potential PET-OMat, first guess at the structure, which DFT may not use (18 atoms): 8 s on 4 vCPUs (AMD EPYC).", "r²SCAN single point, 5 runs: from 20 s (18 atoms, 3×3×3 k-mesh, light settings) to 40 s (18 atoms, 3×3×3 k-mesh, spin-polarised) on 4 vCPUs (Intel Xeon), summing to 2.4 min.", "r²SCAN single point, 9 runs (spin-polarised): from 15 s (18 atoms, 5×5×5 k-mesh) to 1.7 min (36 atoms, 16 k-points, light settings) on 16 vCPUs (Intel Xeon), summing to 5.3 min.", "r²SCAN relaxation (18 atoms, 3×3×3 k-mesh, spin-polarised, 4 steps): 27 s on 16 vCPUs (Intel Xeon).", "r²SCAN single point with band energies, 4 runs (36 atoms, spin-polarised): from 22 s (16 k-points, bands at 9 k-points) to 94 s (64 k-points, bands at 27 k-points) on 16 vCPUs (Intel Xeon), summing to 4.3 min.", "r²SCAN+SOC single point with band energies (36 atoms, 16 k-points, bands at 9 k-points): 4.1 min on 16 vCPUs (Intel Xeon).", "Together these used 4.0 vCPU-hours."]}}